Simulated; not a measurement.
{"formula": "LaYAu2", "space_group": "P4/mmm", "property": "Mössbauer parameters", "of": {"nucleus": "197Au"}, "method": {"name": "r²SCAN", "program": "dft", "known_error": "Those of linear gold(I) were 11 to 38% too small, and those of square-planar gold(III) up to 1.9 mm/s off, most of all where the measured one is near zero."}, "notes": ["Spin–orbit coupling is left out, which can move the gradients at and beside Au. In our tests it moved some heavy elements' by next to nothing, and Bi's in Bi₂Se₃ by over half.", "Where the asymmetry is near 1, the signs and Vzz's axis say little.", "The line was fitted to shifts from −1.47 to +2.45 mm/s, so one outside that range may be further off."], "caution": "The crystal's structure or ground state is in some doubt; see the notes after the results.", "values": {"sites": {"Au": {"isomer_shift_mm_per_s": null, "quadrupole_splitting_mm_per_s": 1.61, "Vzz_1e21_V_per_m2": 13.3, "asymmetry": 0.96, "Vzz_axis": "at right angles to c"}}}, "structure": {"cell": {"a": 5.217, "c": 3.665}, "sites": [["La", "1a", 0, 0, 0], ["Y", "1c", 0.5, 0.5, 0], ["Au", "2e", 0, 0.5, 0.5]], "relaxed_in": "r²SCAN", "starting_structure": "a calculated one from the Alexandria database"}, "ground_state": {"method": "r²SCAN", "program": "dft", "energy_above_hull_meV_per_atom": 75, "magnetic_order": "none"}, "notes_on_the_results": {"notes": ["The parameters are for atoms at rest. Velocities are for the γ ray of 77.3 keV. The splitting has the sign of eQVzz, for the ground level's tabulated quadrupole moment Q of +547 mb (Stone, IAEA, INDC(NDS)-0833, 2021).", "At Au the isomer shift comes out as +6.37 mm/s.", "By Löwdin's projections in the DFT code, Au's d orbitals hold 9.60 electrons, and dxy + dx²−y² − (dxz + dyz)/2 − dz² is +0.01, with z along the axis of Vzz. These counts move charge from anions to cations, so they compare only between sites with like neighbours, and to about 0.03 electron. A positive imbalance makes Vzz more positive, but uneven p orbitals, which aren't counted, often outweigh it.", "The isomer shift is against a source in Pt, from the density at the nucleus by a straight line that is fitted to the measured shifts of 12 sites. It misses those by nearly a fifth of their range, so the shift isn't given as a value.", "The remaining notes are on the crystal's structure and ground state.", "Another structure of this formula, one from OQMD in space group Amm2, lies 55 meV per atom below the crystal."]}, "run_times": {"this_property": ["r²SCAN single point with electric field gradients (4 atoms, 9,900 k-points): 70 s on 4 vCPUs (Intel Xeon).", "r²SCAN single point with electric field gradients on a coarser k-mesh as a check (4 atoms, 3,872 k-points): 56 s on 4 vCPUs (Intel Xeon).", "r²SCAN single point (4 atoms, 2,106 k-points): 38 s on 4 vCPUs (Intel Xeon).", "Together these used 11 vCPU-minutes."]}}